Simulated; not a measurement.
{"formula": "Sr2Rh4GaSn3", "space_group": "P-4m2", "property": "Bader charges", "method": {"name": "r²SCAN, with Bader's analysis of the density", "program": "our DFT code", "known_error": "In our tests on over 100 crystals, our DFT code's and VASP's mean charges of an element differed by 0.01 e in the median, and by about 0.3 e at most, in perchlorates, where our DFT code's match a calculation with all the electrons."}, "notes": ["Sites are numbered by element in the order of the structure's list, and are given only where an element's atoms differ by 0.05 e or more.", "A Bader charge is not an oxidation state: in a salt it's usually smaller, and in an alloy it also counts how the atoms share the space.", "Our own script averages the atoms' charges, and gives any maximum of the density on a bond between two like atoms of a non-metal or metalloid to those atoms.", "Electrons between the atoms, as in an electride, count as an atom's unless the density has a maximum there.", "The values leave out spin–orbit coupling."], "values": {"mean_charges_e": {"Sr": 1.41, "Rh": -0.95, "Ga": 0.25, "Sn": 0.24}, "charges_of_unlike_sites_e": {"Rh1": -0.78, "Rh2": -0.78, "Rh3": -1.12, "Sn1": 0.31, "Sn2": 0.21}, "mean_basin_volumes_Å3": {"Sr": 18.6, "Rh": 23.5, "Ga": 17.3, "Sn": 22.0}}, "structure": {"cell": {"a": 4.475, "c": 10.711}, "sites": [["Sr", "2g", 0, 0.5, 0.2503], ["Rh", "1a", 0, 0, 0], ["Rh", "1b", 0.5, 0.5, 0], ["Rh", "2g", 0, 0.5, 0.624], ["Ga", "1c", 0.5, 0.5, 0.5], ["Sn", "1d", 0, 0, 0.5], ["Sn", "2g", 0, 0.5, 0.8718]], "relaxed_in": "r²SCAN", "starting_structure": "a calculated one from the Alexandria database"}, "ground_state": {"method": "r²SCAN", "program": "our DFT code", "energy_above_hull_meV_per_atom": 21, "magnetic_order": "none"}, "run_times": {"this_property": ["Our DFT code, r²SCAN single point with Bader charges (10 atoms, 384 k-points): 41 s on 4 vCPUs (Intel Xeon)."]}}